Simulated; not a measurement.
{"formula": "LaNi4Sn", "space_group": "Cmmm", "property": "electric field gradients and quadrupole couplings", "method": {"name": "r²SCAN", "program": "our DFT code", "known_error": "In our tests on 74 crystals, 83 quadrupole couplings of various elements lay typically 10% from the measured ones, and within 25% four times in five, though small ones can be far off."}, "notes": ["The gradients are for atoms at rest. Vzz is the tensor's principal value of largest size. A coupling is the size of eQVzz/h, for the isotope's tabulated quadrupole moment Q (Stone, IAEA, INDC(NDS)-0833, 2021). A site's number counts its element's sites in the structure's order.", "Spin–orbit coupling is left out, which can move the gradients at and beside Sn. In our tests it moved some heavy elements' by next to nothing, and Bi's in Bi₂Se₃ by over half."], "caution": "Some of these results are doubtful; see the notes after them.", "structure": {"cell": {"a": 5.204, "b": 8.868, "c": 4.122}, "sites": [["La", "2a", 0, 0, 0], ["Ni", "4f", 0.25, 0.25, 0.5], ["Ni", "4i", 0, 0.3121, 0], ["Sn", "2c", 0.5, 0, 0.5]], "relaxed_in": "r²SCAN", "starting_structure": "a guess, made by putting other elements into another crystal's structure, and relaxing or resizing it with learned potentials"}, "values": {"sites": {"La": {"Vzz_1e21_V_per_m2": 5.9, "asymmetry": 0.52, "Vzz_axis": "along c", "isotope": "139La", "quadrupole_coupling_size_MHz": 29.4, "highest_NQR_line_MHz": 6.11}, "Ni1": {"Vzz_1e21_V_per_m2": 1.74, "asymmetry": 0.39, "isotope": "61Ni", "quadrupole_coupling_size_MHz": 6.83, "highest_NQR_line_MHz": 3.5}, "Ni2": {"Vzz_1e21_V_per_m2": 3.53, "asymmetry": 0.64, "isotope": "61Ni", "quadrupole_coupling_size_MHz": 13.8, "highest_NQR_line_MHz": 7.37}, "Sn": {"Vzz_1e21_V_per_m2": -5.0, "asymmetry": 0.86}}}, "ground_state": {"method": "r²SCAN", "program": "our DFT code", "energy_above_hull_meV_per_atom": 31, "magnetic_order": "none"}, "notes_on_the_results": {"notes": ["The gradient at Ni1 and Ni2 is less sure than the known error says. In our repeats of gradients over 0.3 × 10²¹ V/m² that passed our other checks, our DFT code's and VASP's sizes differed by over a quarter at 17 of 48 sites of Ni and 12 of 44 of Ir, against 4% of all others.", "At Ni1, Ni2 and Sn, a coarser mesh of k-points may change the gradient by up to a quarter, or by 0.04 × 10²¹ V/m² where it is small.", "Where the asymmetry is near 1, Vzz's sign and axis say little."]}, "run_times": {"this_property": ["Our DFT code, r²SCAN single point with electric field gradients (6 atoms, 4,352 k-points): 30 s on 16 vCPUs (AMD EPYC).", "Our DFT code, r²SCAN single point with electric field gradients (6 atoms, 1,920 k-points): 54 s on 4 vCPUs (AMD EPYC).", "Together these used 12 vCPU-minutes."]}}